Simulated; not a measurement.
{"formula": "Ge(TeO3)2", "space_group": "P2_1/c", "property": "point defect", "of": {"defect": "interstitial Ge"}, "method": {"name": "r²SCAN supercell at one k-point, searched from several starting structures in PBEsol, relaxed in VASP, given its energies by single points in our DFT code, corrected for its size, and set against HSE06's band edges", "program": "VASP 6.6.1 for the supercells' structures, with our DFT code for their energies, our DFT code for the band edges and the permittivity, and pydefect 0.10.1 for the correction", "known_error": "This sort of defect wasn't checked systematically, but donors' levels deeper than 0.1 eV were 0.4 eV from measured ones on average, and anion vacancies' 0.6 eV; formation energies were 0.5 eV off for Schottky and Frenkel pairs, nearly all in halides, and a like calculation of neutral oxygen vacancies was 0.8 eV off. All those tests but the oxygen vacancies' had VASP's energies for the supercells, and not our DFT code's. The cells weren't relaxed again in our DFT code, which would usually change the energies only slightly. A capture's relaxation and emission peak are more sensitive to that."}, "notes": ["Charges from +4 to 0 were calculated, in a supercell of 72 atoms whose images lie 10.5 Å apart. There, at one mean-value k-point, away from Γ, VASP relaxed 19 defect structures with PBEsol, and then, with r²SCAN, the best at each charge that the defect held. A relaxation stops, often at its first step in the second functional, once it is predicted to gain under 4 meV more in the first or 8 meV in the second, and that gain is counted. One that runs out of steps may have up to 50 meV left. The size correction (after Kumagai and Oba) uses a static permittivity of 7.6 to 9.2 by axis.", "The remaining notes are on the crystal's structure and ground state.", "The gap in r²SCAN is typically 20 to 30% too narrow, by our tests."], "caution": "Some of these results are doubtful; see the notes after them.", "structure": {"cell": {"a": 5.249, "b": 7.129, "c": 8.955, "beta": 124.51}, "sites": [["Ge", "2a", 0, 0, 0], ["Te", "4e", 0.3, 0.1565, 0.7804], ["O", "4e", 0.1867, 0.0877, 0.2383], ["O", "4e", 0.2742, 0.7076, 0.588], ["O", "4e", 0.2882, 0.1477, 0.9887]], "relaxed_in": "r²SCAN", "starting_structure": "a measured one from the Crystallography Open Database"}, "values": {"host_band_gap_eV": 5.38, "stable_charges": [4, 2, 1, 0], "further_charges_may_be_stable": true, "transition_levels": [{"charges": "+4/+2", "above_valence_band_eV": 0.94, "below_conduction_band_eV": 4.44}, {"charges": "+2/+1", "above_valence_band_eV": 2.68, "below_conduction_band_eV": 2.7}, {"charges": "+1/0", "above_valence_band_eV": 2.86, "below_conduction_band_eV": 2.52}], "formation_energy_with_fermi_level_at_valence_band_top_eV": {"+4": -3.15, "+3": -1.81, "+2": -1.28, "+1": 1.4, "0": 4.26}, "formation_energy_with_fermi_level_in_mid_gap_eV": 4.09, "growth_for_these_energies": {"favours_the_defect": "most", "chemical_potentials_from_elements_at_0_K_eV": {"Ge": -2.22}, "in_equilibrium_with": ["elemental Te", "solid GeO₂ from the Materials Project"]}, "opposite_growth": {"chemical_potentials_from_elements_at_0_K_eV": {"Ge": -3.37}, "in_equilibrium_with": ["O₂ gas at 1000 K and 1 bar", "solid TeO₂ from the Materials Project"], "adds_to_formation_energy_eV": 1.14}, "unpaired_electrons": {"+4": 0, "+2": 0, "+1": 1, "0": 0}, "capture_of_a_carrier": {"charge_before": 2, "captures": "electron", "zero_phonon_line_eV": 2.7, "relaxation_energy_eV": 1.39, "mean_phonon_energy_meV": null, "huang_rhys_factor": null, "classical_barrier_to_nonradiative_capture_eV": null, "emission_peak_if_radiative_eV": 1.31, "emission_width_at_300_K_eV": 0.65}}, "ground_state": {"method": "r²SCAN", "program": "our DFT code", "energy_above_hull_meV_per_atom": 0, "magnetic_order": "none"}, "notes_on_the_results": {"notes": ["Aligned by the mean electrostatic potential, HSE06's valence-band top lies 0.62 eV below r²SCAN's, and its conduction-band bottom 0.30 eV above r²SCAN's, whose gap is 4.46 eV with the supercell's settings. These values leave out spin–orbit coupling, which narrows the ground state's gap by 0.09 eV. Unless it is said below, a deep level stays put while those edges move, so its depth changes by that edge's shift.", "The formation energies and levels are from single points in our DFT code with r²SCAN, at the same k-point, on the structures that VASP relaxed: the perfect cell's and the defect's at charges of +4, +3, +2, +1 and 0. The elements' energies are our DFT code's too, as the chemical potentials are. The structures, the spins, the orbitals that decide which states count and the relaxation that follows a capture are VASP's. So are r²SCAN's own gap and band edges above, and the energy by which the perfect crystal traps a carrier, which therefore compares only roughly with the energies here.", "The level (+4/+2) takes more than one electron at once (negative U), and there the charge +3 lies 0.41 eV higher.", "At a charge of +2, it has 3 O at 1.97 to 2.13 Å. At a charge of +1, with one unpaired electron and 58% of the atoms' spin on one Te and one Ge, it has 1 O at 1.80 Å, and one Te atom has moved 1.3 Å away from it. At a charge of +4, it has 5 O at 1.84 to 2.00 Å, and one O atom has moved 0.9 Å towards it. At a charge of 0, it has 1 O at 1.84 Å, and one Te atom has moved 1.3 Å away from it.", "From its element at 0 K, whatever else that would form, it costs 2.22 eV less.", "At a charge of +2 the defect can capture an electron from the conduction-band bottom, which frees 2.70 eV. The atoms then rearrange, by 44.9 amu^½ Å in mass-weighted distance, and give 1.39 eV to phonons, so the emission peaks at 1.31 eV. Of that relaxation, 0.25 eV is the correction for the cell's size, mostly for the ions' polarisation beyond it. The motion and its forces are only those within the cell. An atom moves by 1.5 Å or more, so that distance is too long if a like site lies nearer. By the forces that set off that motion, the phonons' mean energy is 23 meV, and so the Huang–Rhys factor is 61. That makes the band 0.42 eV wide at half its height in the cold, and 0.65 eV at 300 K. The two states' parabolas cross 0.31 eV up, which is the classical barrier to capture without light. Any error in HSE06's gap passes into these energies. One pair of parabolas doesn't describe so long a move, so the phonons' energy, the Huang–Rhys factor and the barrier can't be trusted. The electron is taken from its band's edge, though by this method it first traps itself in this crystal, by 0.77 eV, which would lower the zero-phonon line by as much. In our tests in GaN, this method's emission peaks were 0.15 to 0.9 eV too low.", "At a charge of +4 at least one starting structure didn't settle, or rearranged the whole cell, and is left out. No run was made at a negative charge, since the search stops where PBEsol shows no level of the defect's own for more electrons, so such a state isn't ruled out.", "O₂ is taken as no richer than at 1000 K and 1 bar, and all else is at 0 K. With the Fermi level less than 0.79 eV above the valence-band top its energy is below zero, so it would form until it had pushed the Fermi level back.", "The size correction reaches 3.6 eV, so the energy at a charge of +4 and +3 is less sure. The charge +1 is stable by only 0.09 eV, which is within this method's error, so it may not be stable at all. Each charge's spin was chosen at a k-point that splits degenerate levels, and in PBEsol unless another came close there, so a higher one may be the true one. Only its likeliest places were calculated, so a lower one may have been missed. Only the nearest neighbours are listed, so longer bonds may be left out. HSE06 often makes so wide a gap too narrow, by a few tenths of an eV or, in the widest, by over 2 eV, so levels may lie further from one edge or both than is given, and one just inside the true gap may be missed. The edges' error also passes into the formation energies of charged states, and of those with a shallow or localised carrier."]}, "run_times": {"this_property": ["Our DFT code, r²SCAN single point, 7 runs: from 9 s (18 atoms, 36 k-points) to 74 s (72 atoms, 1 k-point) on 4 vCPUs, summing to 4.0 min.", "Our DFT code, HSE06 single point with band energies (18 atoms, 24 k-points, bands at 4 k-points): 73 s on 16 vCPUs (AMD EPYC).", "Our DFT code, r²SCAN single point with band energies (18 atoms, 64 k-points, bands at 4 k-points): 19 s on 4 vCPUs (AMD EPYC).", "Our DFT code, r²SCAN DFPT Γ-point phonons, permittivity and Born charges with their ground state (18 atoms, 36 k-points, further k-points of its own for the field's response): 38 s on 16 vCPUs (AMD EPYC).", "pydefect, finite-size charge corrections, 22 runs: 2 to 4 s each on 4 vCPUs, summing to 51 s.", "Its runs, timed or not, include those on the perfect crystal, and any on an element, but not those behind its hull of competing phases."]}}